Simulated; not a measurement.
{"step": "CH3NCH* → CH2NCH* + H*", "covered_by": "Si*, 12 in the cell, or 7.6 a nm²", "face": "IrSi(011)", "about": "Part of a network of reactions for the thermal atomic layer deposition of IrSi on itself. The slab was cut from the crystal at rev-vdW-DF2's lattice (a = 5.556, b = 3.295, c = 6.265 Å), and is 7.4 Å thick, with its lowest 50% of atoms held and Si outermost. In rev-vdW-DF2 it had the lowest surface energy, by only 1 to 3%, of 38 endings of 9 low-index faces that aren't polar, each in its smallest cell, at chemical potentials midway between those of the film's equilibria with its two neighbouring solids. In rev-vdW-DF2's tests of this slab with Cl, CO and an adatom, a finer k-mesh than the energies' moved an energy of adsorption by up to 0.03 eV (1.6%), and more held layers by 0.07 eV (4.1%), where the percentages are of those energies' mean size.", "method": "Plane-wave PAW DFT in our DFT code. rev-vdW-DF2 made the structures and vibrations, from starts that learned potentials proposed, and r²SCAN+rVV10, optB88-vdW and RPBE are single points on those structures. optB88-vdW is close kin to rev-vdW-DF2, so their agreement shows little. RPBE has no dispersion, so it binds large fragments too weakly, to the slab and to each other. A star marks what is adsorbed. Energies are electronic, with no zero-point energy unless they say so. PET-MAD ran with D3 dispersion. The slab is Ir48Si48, with its lowest 48 atoms held, in a cell of 1.57 nm² by 25 Å, with a dipole correction. Its k-mesh is 2×2 shifted for structures and 2×2 shifted for energies, which are extrapolated from a Gaussian smearing of 0.2 eV. Each energy had a search for lower electronic states. rev-vdW-DF2's also tested for a magnet, and the other methods have spin only where it found one. In a bond or a structure the slab's atoms are marked (s) and the layer's (l), and z is from the slab's highest atom under the layer alone. Atoms count as bonded within 1.22 times the sum of their covalent radii plus 0.1 Å, and hollows of different stacking aren't told apart. Wavenumbers are with the slab held still, so by the reduced mass the stretch of a bond to one of its atoms is too low, by up to about half where that atom is much the lighter. The layer is held still too, so the stretch of a heavy atom's bond to one of its light atoms can be several times too low. The layer serves as the surface. Its atoms stay near their places in the lowest arrangement found in which all touch the slab, and none of the slab's moves by over about 1.8 Å. Each energy is taken against that layer alone. Whatever the equation names is added to the whole layer. Whether such a layer would form, or last at a process's temperature, isn't tested here. Each reactant and product is at its lowest found, in a cell of its own with the whole layer.", "the_layer_alone_in_rev-vdW-DF2": {"copies_by_their_bonds": {"Si to 2 Ir and 1 Si": 8, "Si to 2 Ir": 4}, "contacts_of_bonding_length_between_copies": {"Si–Si": 12}}, "search": "The learned potential PET-MAD began 18 scans and 40 guesses with the bonds half made, and refined the lowest. DFT tried 2 of its lowest paths, and a lower one may exist. Moves between sites are taken to be faster than the step.", "known_errors": ["Against 15 barriers of small molecules on Ru, Rh, Ir and NiAl, derived from measurements (three are those of functionals that match molecular beams, one of them RPBE), the mean absolute error was 0.41 eV (46% of the mean size) in rev-vdW-DF2, 0.50 (55%) in r²SCAN+rVV10, 0.35 (39%) in optB88-vdW and 0.16 (18%) in RPBE. On average rev-vdW-DF2 put the 7 from the gas 0.56 eV (77%) too low, the 5 splittings on the surface 0.29 eV (31%) too low and the 3 recombinations 0.28 eV (22%) too high. In rev-vdW-DF2, 29 differences between them of over 0.2 eV (0.87 on average) were 58% off, and 86% had the right sign. So rev-vdW-DF2 missed our pass mark (0.2 eV and 25%, with differences under 50% off and 85% right in sign). RPBE met it. Trends between faces are barely tested. No measured case had a halogen, a precursor or a large ligand, or was on Mo or a silicide.", "That check is of clean faces. Among spectators only two values were checked, water's binding among O on Ru and CO's barrier to burning among O on Rh (with 0.44 of a layer, against the measured 0.5), and the mean absolute error was 0.18 eV (20% of the mean size) in rev-vdW-DF2, 0.33 (37%) in r²SCAN+rVV10, 0.18 (21%) in optB88-vdW and 0.27 (30%) in RPBE. These are too few for a pass.", "A lower arrangement may exist. A fragment that is no step's reactant has seldom had such a start.", "Of 161 random states and tops on covered faces, a search twice as long from another seed found one lower by over 0.1 eV for 29 (18%), by 1.12 eV at most, and only a higher one for 25. It found one for 1 of the 2 that had none.", "In 14 random cases with no spin in the narrower cells, VASP's r²SCAN+rVV10 gave the saddles' heights over their two ends within 0.008 eV of this program's on average (1.0% of their mean size), and 0.04 eV at worst."], "outcome": "The top is a saddle that was converged on DFT's forces, with a negative curvature along its mode. DFT relaxations from its two sides gave the structures before and after it. Those could stop at 0.05 eV/Å, so either may be a shelf and no true minimum.", "top_above_the_reactants_eV": {"covered": {"rev-vdW-DF2": 1.13, "r²SCAN+rVV10": 1.16, "optB88-vdW": 1.13, "RPBE": 1.19, "range": "0.06 eV, 5% of their mean size (0.03 eV without RPBE)"}, "clean": {"rev-vdW-DF2": 1.3, "r²SCAN+rVV10": 1.48, "optB88-vdW": 1.31, "RPBE": 1.55}}, "top_above_the_products_eV": {"covered": {"rev-vdW-DF2": 0.76, "r²SCAN+rVV10": 0.84, "optB88-vdW": 0.83, "RPBE": 0.83, "range": "0.08 eV, 10% of their mean size (0.08 eV without RPBE)"}, "clean": {"rev-vdW-DF2": 0.57, "r²SCAN+rVV10": 0.84, "optB88-vdW": 0.53, "RPBE": 0.74}}, "reaction_energy_eV": {"covered": {"rev-vdW-DF2": 0.37, "r²SCAN+rVV10": 0.33, "optB88-vdW": 0.3, "RPBE": 0.37, "range": "0.07 eV, 20% of their mean size (0.07 eV without RPBE)", "signs": "agree"}, "clean": {"rev-vdW-DF2": 0.73, "r²SCAN+rVV10": 0.65, "optB88-vdW": 0.77, "RPBE": 0.81}}, "rise_of_the_top_from_the_clean_face_eV": {"rev-vdW-DF2": -1.0, "r²SCAN+rVV10": -1.28, "optB88-vdW": -1.09, "RPBE": -0.97, "range": "0.31 eV, 29% of their mean size (0.28 eV without RPBE)", "signs": "agree"}, "rates": {"about": "By transition-state theory, at kT/h over the highest in free energy of the top and the two sides, with no tunnelling, diffusion or count of equivalent paths. Where two fragments meet, a constant is per site, and is to be multiplied by both coverages. The adsorbate's atoms vibrate harmonically on a rigid slab, with imaginary modes and those under 50 cm⁻¹ raised to that, which understates the entropy of what is loosely bound. They leave out the layer's own vibrations and the entropy of its arrangements.", "°C": [200, 300, 400], "forward": {"rev-vdW-DF2_zero_point_change_to_the_top_eV": -0.15, "rev-vdW-DF2_prefactor_over_the_top_at_300_°C_per_s": "8.1e+11", "log10_rate_constant_per_s": {"rev-vdW-DF2": [1.5, 3.4, 4.7], "r²SCAN+rVV10": [1.1, 3.0, 4.4], "optB88-vdW": [1.5, 3.4, 4.7], "RPBE": [0.8, 2.8, 4.1], "range": [0.7, 0.6, 0.6], "range_without_RPBE": [0.4, 0.4, 0.3]}}, "backward": {"rev-vdW-DF2_zero_point_change_to_the_top_eV": -0.06, "rev-vdW-DF2_prefactor_over_the_top_at_300_°C_per_s": "3.6e+12", "log10_rate_constant_per_s": {"rev-vdW-DF2": [5.1, 6.5, 7.4], "r²SCAN+rVV10": [4.3, 5.8, 6.8], "optB88-vdW": [4.4, 5.8, 6.8], "RPBE": [4.4, 5.8, 6.8], "range": [0.8, 0.7, 0.6], "range_without_RPBE": [0.8, 0.7, 0.6]}}}, "in_rev-vdW-DF2": {"apart": {"CH3NCH*": "C to 2 Si; N to 1 Si", "CH2NCH*": "C to 2 Si; N to 1 Si", "H*": "H to 1 Si"}, "along_the_path": {"before": {"eV_against_the_top_on_the_structures_mesh": -1.1, "parting_C4–H5_Å": 1.11, "bonded": "C to 2 Si; N to 1 Si"}, "top": {"eV_against_the_top_on_the_structures_mesh": 0.0, "parting_C4–H5_Å": 1.54, "bonded": "C to 2 Si; N to 1 Si; H to 1 Si"}, "after": {"eV_against_the_top_on_the_structures_mesh": -0.74, "parting_C4–H5_Å": 2.88, "bonded": "C to 2 Si; N to 1 Si; H to 1 Si"}}, "at_the_top": {"bonds_to_the_slab_Å": {"C1–Si(l)": [1.97, 2.0], "N3–Si(s)": [1.83], "H5–Si(l)": [1.71]}, "own_bonds_Å": {"C1–H2": 1.1, "C1–N3": 1.45, "N3–C4": 1.35, "C4–H6": 1.1, "C4–H7": 1.1}, "bader_charge_e": -1.87, "bader_charges_e": {"C1": -0.8, "H2": 0.04, "N3": -1.4, "C4": 0.45, "H5": -0.28, "H6": 0.05, "H7": 0.07}, "work_function_eV": {"the_layer_alone": 4.72, "with_it": 4.27}, "wavenumbers_cm-1": "1049i 208 278 323 393 449 543 595 616 895 905 917 1060 1123 1228 1276 1346 1429 2909 2972 3053", "structure_Å": "C1 0.00 0.00 1.90; H2 -0.19 0.12 2.98; N3 1.23 -0.72 1.64; C4 2.01 -1.35 2.54; H5 2.25 -2.82 2.16; H6 1.64 -1.37 3.58; H7 3.09 -1.24 2.40; Si(l) 0.34 1.75 1.00; Si(l) -1.46 -0.93 0.96; Si(s) 1.50 -0.81 -0.17; Si(l) 2.57 -4.02 0.98"}}, "notes_on_the_results": {"doubts": ["The top moves an atom of the slab or the layer by 0.81 Å, so it doesn't simply lie on the face as that was cut."]}, "run_times": ["a search for a fragment's layers with the learned potential PET-MAD (132 atoms): 5,184 s on 16 vCPUs (AMD EPYC).", "anneals by molecular dynamics, and relaxations with a learned potential, and not DFT (108 atoms): 85 s on one shared H100.", "relaxations with a learned potential, and not DFT (108 atoms): 2 s on one shared H100.", "rev-vdW-DF2 relaxation of a slab in our DFT code, 5 runs (108 atoms): 117 to 338 s each on 16 vCPUs (AMD EPYC, Intel Xeon).", "rev-vdW-DF2 single point on a slab in our DFT code, with a search for lower electronic states, 4 runs (108 to 115 atoms): 108 to 424 s each on 16 vCPUs (AMD EPYC, Intel Xeon).", "a search for a fragment's poses with the learned potential PET-MAD (115 atoms): 489 s on 16 vCPUs (Intel Xeon).", "a search for a step's saddles with the learned potential PET-MAD (115 atoms): 630 s on 16 vCPUs (AMD EPYC).", "rev-vdW-DF2 search for a saddle and its ends in our DFT code, with the learned potential PET-MAD choosing the steps (115 atoms): 914 s on 16 vCPUs (AMD EPYC).", "r²SCAN+rVV10 single point on a slab in our DFT code, with a search for lower electronic states, 2 runs (108 to 115 atoms): 137 to 296 s each on 16 vCPUs (AMD EPYC).", "optB88-vdW single point on a slab in our DFT code, with a search for lower electronic states, 2 runs (108 to 115 atoms): 44 to 55 s each on 16 vCPUs (AMD EPYC, Intel Xeon).", "RPBE single point on a slab in our DFT code, with a search for lower electronic states, 2 runs (108 to 115 atoms): 39 to 56 s each on 16 vCPUs (AMD EPYC).", "rev-vdW-DF2 force constants of an adsorbate by finite differences in our DFT code, 2 runs (115 atoms): 565 to 1,042 s each on 16 vCPUs (AMD EPYC, Intel Xeon)."]}